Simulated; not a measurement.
{"fragment": "CH3C(CH)CHC(C)CH2", "formula": "C7H7", "face": "Ru(10-15)", "about": "Part of a network of reactions for the thermal atomic layer deposition of Ru on itself. The slab was cut from the crystal at rev-vdW-DF2's lattice (a = 2.711, c = 4.276 Å), and is 7.2 Å thick, with its lowest 50% of atoms held. It has narrow (0001) terraces, between steps of both close-packed sorts. In rev-vdW-DF2's tests of this slab with Cl, CO and an adatom, a finer k-mesh than the energies' moved an energy of adsorption by up to 0.01 eV (0.6%), a wider cell (where the site was the same) by 0.01 eV (0.6%), and more held layers by 0.13 eV (7.0%), where the percentages are of those energies' mean size.", "method": "Plane-wave PAW DFT. rev-vdW-DF2 made the structures and vibrations, from starts that learned potentials proposed, and r²SCAN+rVV10, optB88-vdW and RPBE are single points on those structures. optB88-vdW is close kin to rev-vdW-DF2, so their agreement shows little, and RPBE has no dispersion, so it binds large fragments too weakly. A star marks what is adsorbed. Each fragment is alone in its cell on a clean face, where a film that grows is crowded and rough. Energies are electronic, with no zero-point energy unless they say so. The slab is Ru80, with its lowest 40 atoms held, in a cell of 1.35 nm² by 25 Å, with a dipole correction. Its k-mesh is 2×2 shifted for structures and 3×3 for energies, which are extrapolated from a Gaussian smearing of 0.2 eV. Each energy had a search for lower electronic states. rev-vdW-DF2's also tested for a magnet, and the other methods have spin only where it found one. Free molecules and solids were relaxed in rev-vdW-DF2 too, in cells and meshes of their own, and each method has one cutoff for them and the slab. Atoms count as bonded within 1.22 times the sum of their covalent radii plus 0.1 Å, and hollows of different stacking aren't told apart. Wavenumbers are with the slab held still, so by the reduced mass the stretch of a bond to one of its atoms is too low, by up to about half where that atom is much the lighter.", "search": "The learned potential PET-MAD relaxed 112 starts, which were made by docking it at random sites. It then tried 96 changes to the lowest. Another learned potential relaxed 144 more starts. DFT relaxed 2 of the proposed structures.", "known_errors": ["Against 9 binding energies of H, O and small molecules on Ru, Rh and Ir, derived from measurements, the mean absolute error was 0.33 eV (29% of the mean size) in rev-vdW-DF2, 0.49 (43%) in r²SCAN+rVV10, 0.33 (29%) in optB88-vdW and 0.29 (25%) in RPBE. In rev-vdW-DF2, all of them were too strong. RPBE's error is mostly that of NH₃ and two alkanes, which it binds too weakly or not at all. In rev-vdW-DF2, 7 differences between them of over 0.2 eV (0.61 on average) were 25% off, and 100% had the right sign. So rev-vdW-DF2 missed our pass mark (0.2 eV and 25%, with differences under 50% off and 85% right in sign). Trends between faces are barely tested. No measured case had a halogen, a precursor or a large ligand, or was on Mo or a compound.", "A random 75 early fragments were searched again, about three times as hard and from another seed. In rev-vdW-DF2 that found a state over 0.1 eV lower (3% of a mean formation energy) in 6 of them, by at most 0.8 eV. The larger ones among them had had about 50 to 65 starts on PET-MAD, where later ones have 112."], "first_starts_that_became_something_else_on_PET-MAD": {"cyclo[C(CH2)CCHC(CH3)CH]*": 6, "cyclo[C(CHC(CH)(CH3))CCH2]*": 3, "CH3C(CH)CC(C)CH2* + H*": 3, "cyclo[C(C)(CH2)CHC(CH3)CH]*": 1, "others": 5}, "formation_energy_eV": {"reaction": "7 CH4(g) → CH3C(CH)CHC(C)CH2* + 10.5 H2(g)", "rev-vdW-DF2": 4.6, "r²SCAN+rVV10": 5.2, "optB88-vdW": 4.79, "RPBE": 7.19, "range": "2.59 eV, 48% of their mean size (0.60 eV without RPBE)", "signs": "agree"}, "in_rev-vdW-DF2": {"bonded": "C to 3 Ru (×2); C to 1 Ru (×4)", "bonds_to_the_slab_Å": {"C1–Ru(s)": [2.02, 2.06, 2.06], "C2–Ru(s)": [2.36], "C3–Ru(s)": [2.19], "C6–Ru(s)": [2.16], "C8–Ru(s)": [2.21], "C9–Ru(s)": [2.08, 2.24, 2.37]}, "own_bonds_Å": {"C1–C2": 1.46, "C2–C3": 1.44, "C2–C6": 1.48, "C6–C8": 1.44, "C8–C9": 1.44, "C8–C11": 1.5}, "bader_charge_e": -1.01, "bader_charges_e": {"C1": -0.5, "C2": -0.05, "C3": -0.14, "C6": -0.12, "C8": -0.07, "C9": -0.38, "C11": 0.04}, "work_function_eV": {"clean": 4.87, "with_it": 4.38}, "d_band_centre_of_the_bonded_atoms_when_clean_eV": -1.46, "largest_move_of_a_slab_atom_Å": 0.14, "wavenumbers_cm-1": "115 126 173 199 240 292 323 341 351 410 443 497 526 554 581 621 731 744 784 866 888 889 971 981 1009 1056 1159 1232 1246 1285 1357 1384 1408 1425 1432 2817 2930 2986 3002 3016 3062 3094", "poses_and_their_eV_above_it_on_the_structures_mesh": [["C to 3 Ru (×2); C to 1 Ru (×4)", 0.0], ["C to 3 Ru; C to 1 Ru (×4); C to 2 Ru", 0.3]], "structure_Å": "C1 0.00 0.00 -0.03; C2 0.91 -0.10 1.10; C3 1.35 -1.36 1.64; H4 0.70 -2.23 1.44; H5 1.83 -1.35 2.62; C6 1.43 1.15 1.70; H7 0.72 1.88 2.11; C8 2.83 1.20 2.02; C9 3.65 0.34 1.22; H10 4.73 0.35 1.47; C11 3.40 2.15 3.05; H12 4.42 2.45 2.79; H13 3.42 1.66 4.04; H14 2.78 3.05 3.14; Ru(s) 0.49 -1.33 -1.52; Ru(s) 0.20 1.46 -1.46; Ru(s) -1.92 -0.18 -0.64; Ru(s) 2.74 -1.07 -0.02; Ru(s) 2.48 1.72 -0.09; Ru(s) 4.75 0.56 -0.87"}, "run_times": ["a search for a fragment's poses with the learned potential PET-MAD (94 atoms): 616 s on 16 vCPUs (AMD EPYC).", "relaxations with a learned potential, and not DFT (94 atoms): 25 s on one shared H100.", "rev-vdW-DF2 relaxation of a slab, 3 runs (80 to 94 atoms): 45 to 570 s each on 16 vCPUs (AMD EPYC, Intel Xeon).", "rev-vdW-DF2 single point on a slab, with a search for lower electronic states, 3 runs (80 to 94 atoms): 31 to 1,493 s each on 16 vCPUs (AMD EPYC, Intel Xeon).", "r²SCAN+rVV10 single point on a slab, with a search for lower electronic states, 2 runs (80 to 94 atoms): 170 to 415 s each on 16 vCPUs (AMD EPYC, Intel Xeon).", "optB88-vdW single point on a slab, with a search for lower electronic states, 2 runs (80 to 94 atoms): 45 to 79 s each on 16 vCPUs (AMD EPYC).", "RPBE single point on a slab, with a search for lower electronic states, 2 runs (80 to 94 atoms): 39 to 49 s each on 16 vCPUs (AMD EPYC).", "rev-vdW-DF2 force constants of an adsorbate by finite differences in the DFT code, 3 runs (94 atoms): 597 to 933 s each on 16 vCPUs (AMD EPYC, Intel Xeon)."]}